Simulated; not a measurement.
{"property": "core-level binding energies and their shifts (XPS)", "surface": "dried amorphous SiO₂, with strained, exposed Si and 1.4 free OH per nm²", "species": "Hf(MeCp)2Me(OMe) (methoxo(methyl)bis(methylcyclopentadienyl)hafnium), adsorbed whole. Its O is bonded to 1 Si of the surface; its Hf is bonded to 1 O of the surface.", "structure_from": "r²SCAN+rVV10 in our DFT code relaxed it, after a search with a learned potential. It's the lowest structure found in which the adsorbate stays whole, and its reactions, which may lead lower, weren't searched for.", "series": ["Core levels after adsorption of compounds of Hf on dried amorphous SiO₂, with strained, exposed Si and 1.4 free OH per nm², changing the ligands", "Core levels after adsorption of Hf(MeCp)2Me(OMe) on amorphous SiO₂, changing how the surface is ended"], "slab": "The slab was cut from a glass that the learned potential PET-MAD-S 1.6 quenched from the melt, and that r²SCAN+rVV10 relaxed to zero stress. Its lower part is held, and the cut bonds there are capped with H or OH. That potential chose which silanols to condense, and annealed the top, and r²SCAN+rVV10 then chose among several forms. Here its cell has 59 O, 29 Si, 28 H, Hf and 14 C in all, on 1.45 nm², which makes 0.69 of the added species per nm². This is one patch of 1.5 nm² of one glass, whose sites differ from each other and from other patches'. It has strained small rings, and hollows about 5 Å deep. Its two silanols are a vicinal pair, with no hydrogen bond. One top Si is strongly flattened, and may be unusually reactive. The clean face is metastable, as a rearranged form of a slab of 95 atoms lies about 2.4 eV lower in r²SCAN+rVV10.", "definition": "A binding energy is the energy that takes one electron out of that atom's core shell, with the other electrons relaxed and the nuclei held, as in the main line of an X-ray photoelectron spectrum (XPS). It counts from the clean face's vacuum level, with the substrate's own lines held where they are on the clean face, as spectra are aligned in practice. A measured spectrum counts from the sample's Fermi level, and so lies several eV lower, so it's the distances between the lines here, the substrate's included, that compare with one. A shift is this line less the other, so that a positive one is a higher binding energy. Its initial-state part is the change in the depth of the shell's Kohn–Sham level without a hole, and its final-state part is the rest, which is negative where the hole is better screened. Satellites, multiplets and vibrations are left out.", "method": "Plane-wave PAW DFT in VASP 6.6.1, in r²SCAN, HSE06 and PBEsol, all on that one structure, with a cutoff of 450 eV, real-space projectors, Gaussian smearing of 0.05 eV, the Γ point, and the Coulomb kernel cut off across the vacuum. The PAW files are O, Si_GW, H, Hf_sv_GW and C. Each energy is the difference of two self-consistent total energies, with and without the hole (ΔSCF). The hole is spherical and has no spin, and the rest of the core is frozen. The runs have no spin. The electron leaves the slab. Our own classical correction turns the thin slab, with a hole in every cell, into a thick solid with one hole. It treats the hole as a charge in a layered dielectric (after Komsa and Pasquarello, Phys. Rev. Lett. 110, 095505, 2013), whose permittivity is the slab's own answer to a field in r²SCAN. With a hole the bands' fillings are held, with few or no empty bands, so VASP's warnings of too few bands and of their order are expected. The energy is minimised until a step gains under 3 meV, or for at most 16 steps (twice, if those still gain over 30), in PBEsol from the ground state's orbitals, and then in each other functional from the last one's. That aims at the state which grows out of the ground state, though where the hole pulls an empty level down, electrons can drift into it. Charges are Bader's, from critic2, and count the hole's own. They're only a rough guide to a shift, since a hole makes its atom's basin swell, and the border between two atoms of one element moves easily. So a species' gain of Bader electrons overstates what the hole draws from the slab, most of all where its atom is bonded to the surface. A bond here is a distance within about 0.4 Å of the sum of two covalent radii.", "scale": "The calculation gives only differences, so each functional is made to match one measured line of each element, which no shift depends on: Hf 4f7/2 at 14.2 eV from the Fermi level in hafnium (as given by the X-Ray Data Booklet), with HSE06 made to match r²SCAN on HfCl4 gas instead; O 1s at 539.9 eV in H2O gas (as given by Ozaki et al., 2016); C 1s at 290.84 eV in CH4 gas (as given by Wang and Chong, 2025); Si 2p3/2 at 107.1 eV in SiH4 gas (our estimate from the 107.3 eV that Ozaki et al., 2016 give for Si 2p, which we take for the doublet's centre). ", "known_errors": "Our lab check was on OH, water and small molecules on oxides, half of them on TiO₂. r²SCAN missed 14 measured shifts between two lines of one element in one sample by 0.30 eV on average, or 11% of their mean size (HSE06 by 0.31 eV and PBEsol by 0.29 eV), and by 1.1 at most, and had the right sign in 14 of the 14 of 0.2 eV or more. It missed 4 distances between lines of unlike elements by 0.34 eV on average, or 0.16% (HSE06 by 0.26 eV and PBEsol by 0.53 eV), and by 0.5 at most. That met our own marks. It had no case like this one, with such a species on this sort of substrate, so these values' errors may be larger. A transition metal's own line in a compound is less sure: r²SCAN missed 6 measured shifts of Ti, Cr, Fe and Co between gases by 0.45 eV on average, or 18% (HSE06 by 0.30 eV). The scale of Hf is set in a metallic crystal, and carries over to other materials less well. On such scales r²SCAN's binding energies of gases were off from measurements by -0.1 to +0.1 eV for Sn, -1.2 to -0.3 eV for Ti, -1.1 to -0.3 eV for Cr, +0.3 to +0.4 eV for Fe and +0.2 to +0.9 eV for Co (at most 0.3%), and no other element was tested. A distance between such a line and another element's has that error too, and shifts between like compounds should be surer. On the molecules by which we chose the PAW files, r²SCAN's shifts differed on average from those of all-electron PySCF, whose whole core relaxes, by 0.04 eV for Hf (2%; 3 molecules; 0.25 eV in the final-state part alone), 0.03 eV for O (2%; 8 molecules; 0.05 eV in the final-state part alone), 0.05 eV for C (1%; 10 molecules; 0.03 eV in the final-state part alone) and 0.18 eV for Si (7%; 6 molecules; 0.11 eV in the final-state part alone). In tests on a few insulators and semiconductors, a line moved by 0.03 eV on average and 0.16 at most with the holes twice as far apart, at the same coverage (21 holes, in PBEsol); by 0.03 eV on average and 0.10 at most with a thicker slab (9 holes, in PBEsol); by 0.01 eV on average and 0.08 at most with a finer k-mesh (15 holes, in PBEsol); by 0.03 eV on average and 0.13 at most with a cutoff of 600 eV and exact projectors (9 holes, in r²SCAN). Between our thin slabs of one compound, the distance of the substrate's own lines from each other varies by up to about 0.4 eV (0.7 in SrTiO₃). No shift of a surface species from a free molecule was checked against measurements, and such a one also has the error of the face's vacuum level. The lines are for this coverage, and include the field of the species in the other cells. In three PBEsol tests outside metals, a quarter of the coverage moved a line by 0.14 to 0.37 eV, or 14 to 27% of the species' change to the vacuum level. A line also depends on its structure: bonds 0.02 Å shorter moved one molecule's Hf 4f by 0.22 eV.", "substrate": {"about": "Its own lines are of a hole on one atom near the clean slab's middle, which is only 5 Å under its outermost atoms, moved by their initial-state shifts to the mean of that element's atoms there.", "binding_energy_eV": {"Si 2p3/2": {"r²SCAN": 108.81, "HSE06": 108.85, "PBEsol": 108.57}, "O 1s": {"r²SCAN": 538.17, "HSE06": 538.16, "PBEsol": 538.18}}, "standard_deviation_of_those_atoms'_levels_in_r²SCAN_eV": {"Si": 0.18, "O": 0.16}, "electronic_permittivity_in_the_slab's_middle_in_r²SCAN": 2.3, "change_of_the_vacuum_level_from_the_clean_face's_in_r²SCAN_eV": -0.51}, "lines": [{"line": "Hf 4f7/2", "atom": "Hf1", "which_is": "Hf in Hf(MeCp)2Me(OMe), bonded to O and 11 C, and to O of the surface", "atoms_like_it_with_itself": 1, "bond_lengths_ang": {"O": [2.27], "C": "2.30 to 2.58", "surface O": [2.38]}, "height_over_the_clean_face's_outermost_heavy_atom_ang": 0.9, "binding_energy_eV": {"r²SCAN": 21.31, "HSE06": 21.19, "PBEsol": 21.06}, "shifts": [{"from": "free Hf(MeCp)2Me(OMe)'s Hf bonded to O and 11 C", "eV": {"r²SCAN": 0.48, "HSE06": 0.5, "PBEsol": 0.45}, "initial-state_part_in_r²SCAN_eV": 1.27, "final-state_part_in_r²SCAN_eV": -0.79}], "in_r²SCAN": {"bader_charge_without_and_with_the_hole_e": [2.2, 2.08], "species'_gain_of_bader_electrons_with_the_hole": 0.12, "correction_for_the_hole's_images_already_included_eV": 2.42}}, {"line": "O 1s", "atom": "O2", "which_is": "O in Hf(MeCp)2Me(OMe), bonded to C and Hf, and to Si of the surface", "atoms_like_it_with_itself": 1, "bond_lengths_ang": {"C": [1.45], "Hf": [2.27], "surface Si": [1.7]}, "height_over_the_clean_face's_outermost_heavy_atom_ang": 0.6, "binding_energy_eV": {"r²SCAN": 538.37, "HSE06": 538.34, "PBEsol": 538.44}, "shifts": [{"from": "the substrate's own line", "eV": {"r²SCAN": 0.2, "HSE06": 0.19, "PBEsol": 0.27}, "initial-state_part_in_r²SCAN_eV": 0.65, "final-state_part_in_r²SCAN_eV": -0.45}, {"from": "free Hf(MeCp)2Me(OMe)'s O bonded to C and Hf", "eV": {"r²SCAN": 1.92, "HSE06": 2.0, "PBEsol": 1.83}, "initial-state_part_in_r²SCAN_eV": 2.26, "final-state_part_in_r²SCAN_eV": -0.34}], "in_r²SCAN": {"bader_charge_without_and_with_the_hole_e": [-1.36, -0.8], "species'_gain_of_bader_electrons_with_the_hole": 0.15, "correction_for_the_hole's_images_already_included_eV": 2.37}}, {"line": "C 1s", "atom": "C3", "which_is": "C in Hf(MeCp)2Me(OMe), bonded to H, 2 C and Hf", "atoms_like_it_with_itself": 8, "bond_lengths_ang": {"H": [1.08], "C": [1.41, 1.42], "Hf": [2.49]}, "height_over_the_clean_face's_outermost_heavy_atom_ang": 0.5, "binding_energy_eV": {"r²SCAN": 289.72, "HSE06": 289.8, "PBEsol": 289.79}, "shifts": [{"from": "free Hf(MeCp)2Me(OMe)'s C bonded to H, 2 C and Hf (the mean of 8 such atoms, at 289.80 eV in r²SCAN, which lie from 289.61 to 289.94)", "eV": {"r²SCAN": -0.08, "HSE06": -0.09, "PBEsol": -0.11}, "initial-state_part_in_r²SCAN_eV": 0.62, "final-state_part_in_r²SCAN_eV": -0.7}], "in_r²SCAN": {"bader_charge_without_and_with_the_hole_e": [-0.23, -1.3], "species'_gain_of_bader_electrons_with_the_hole": 0.08, "range_of_the_like_atoms'_initial-state_shifts_from_this_one_eV": [-0.08, 0.17], "correction_for_the_hole's_images_already_included_eV": 2.36}}, {"line": "C 1s", "atom": "C4", "which_is": "C in Hf(MeCp)2Me(OMe), bonded to 3 C and Hf", "atoms_like_it_with_itself": 2, "bond_lengths_ang": {"C": [1.41, 1.42, 1.49], "Hf": [2.58]}, "height_over_the_clean_face's_outermost_heavy_atom_ang": -1.0, "binding_energy_eV": {"r²SCAN": 289.75, "HSE06": 289.82, "PBEsol": 289.84}, "shifts": [{"from": "free Hf(MeCp)2Me(OMe)'s C bonded to 3 C and Hf", "eV": {"r²SCAN": -0.25, "HSE06": -0.27, "PBEsol": -0.28}, "initial-state_part_in_r²SCAN_eV": 0.5, "final-state_part_in_r²SCAN_eV": -0.75}], "in_r²SCAN": {"bader_charge_without_and_with_the_hole_e": [-0.13, -1.27], "species'_gain_of_bader_electrons_with_the_hole": 0.08, "range_of_the_like_atoms'_initial-state_shifts_from_this_one_eV": [0.0, 0.32], "correction_for_the_hole's_images_already_included_eV": 2.33}}, {"line": "C 1s", "atom": "C5", "which_is": "C in Hf(MeCp)2Me(OMe), bonded to 3 H and O", "atoms_like_it_with_itself": 1, "bond_lengths_ang": {"H": [1.08, 1.09, 1.09], "O": [1.45]}, "height_over_the_clean_face's_outermost_heavy_atom_ang": 1.6, "binding_energy_eV": {"r²SCAN": 291.92, "HSE06": 291.96, "PBEsol": 291.84}, "shifts": [{"from": "free Hf(MeCp)2Me(OMe)'s C bonded to 3 H and O", "eV": {"r²SCAN": 0.19, "HSE06": 0.25, "PBEsol": 0.13}, "initial-state_part_in_r²SCAN_eV": 0.85, "final-state_part_in_r²SCAN_eV": -0.66}], "in_r²SCAN": {"bader_charge_without_and_with_the_hole_e": [0.39, -0.62], "species'_gain_of_bader_electrons_with_the_hole": 0.11, "correction_for_the_hole's_images_already_included_eV": 2.43}}, {"line": "C 1s", "atom": "C6", "which_is": "C in Hf(MeCp)2Me(OMe), bonded to 3 H and Hf", "atoms_like_it_with_itself": 1, "bond_lengths_ang": {"H": [1.09, 1.09, 1.1], "Hf": [2.3]}, "height_over_the_clean_face's_outermost_heavy_atom_ang": 2.1, "binding_energy_eV": {"r²SCAN": 288.16, "HSE06": 288.2, "PBEsol": 288.28}, "shifts": [{"from": "free Hf(MeCp)2Me(OMe)'s C bonded to 3 H and Hf", "eV": {"r²SCAN": -0.02, "HSE06": -0.01, "PBEsol": -0.03}, "initial-state_part_in_r²SCAN_eV": 0.66, "final-state_part_in_r²SCAN_eV": -0.68}], "in_r²SCAN": {"bader_charge_without_and_with_the_hole_e": [-0.35, -1.17], "species'_gain_of_bader_electrons_with_the_hole": 0.09, "correction_for_the_hole's_images_already_included_eV": 2.48}}, {"line": "C 1s", "atom": "C7", "which_is": "C in Hf(MeCp)2Me(OMe), bonded to 3 H and C", "atoms_like_it_with_itself": 1, "bond_lengths_ang": {"H": [1.09, 1.09, 1.09], "C": [1.49]}, "height_over_the_clean_face's_outermost_heavy_atom_ang": -1.8, "binding_energy_eV": {"r²SCAN": 289.82, "HSE06": 289.83, "PBEsol": 289.76}, "shifts": [{"from": "free Hf(MeCp)2Me(OMe)'s C bonded to 3 H and C", "eV": {"r²SCAN": -0.63, "HSE06": -0.63, "PBEsol": -0.69}, "initial-state_part_in_r²SCAN_eV": 0.3, "final-state_part_in_r²SCAN_eV": -0.93}], "in_r²SCAN": {"bader_charge_without_and_with_the_hole_e": [0.0, -1.13], "species'_gain_of_bader_electrons_with_the_hole": 0.06, "correction_for_the_hole's_images_already_included_eV": 2.26}}, {"line": "C 1s", "atom": "C8", "which_is": "C in Hf(MeCp)2Me(OMe), bonded to 3 H and C", "atoms_like_it_with_itself": 1, "bond_lengths_ang": {"H": [1.09, 1.09, 1.09], "C": [1.49]}, "height_over_the_clean_face's_outermost_heavy_atom_ang": 1.8, "binding_energy_eV": {"r²SCAN": 290.46, "HSE06": 290.49, "PBEsol": 290.41}, "shifts": [{"from": "free Hf(MeCp)2Me(OMe)'s C bonded to 3 H and C (the one at 290.54 eV in r²SCAN, 1.50 Å from its heavy neighbour)", "eV": {"r²SCAN": -0.08, "HSE06": -0.06, "PBEsol": -0.13}, "initial-state_part_in_r²SCAN_eV": 0.59, "final-state_part_in_r²SCAN_eV": -0.67}], "in_r²SCAN": {"bader_charge_without_and_with_the_hole_e": [0.03, -1.13], "species'_gain_of_bader_electrons_with_the_hole": 0.06, "correction_for_the_hole's_images_already_included_eV": 2.46}}, {"line": "Si 2p3/2", "atom": "Si9", "which_is": "surface Si bonded to 4 O, and to O of the species", "atoms_like_it_with_itself": 1, "bond_lengths_ang": {"O": [1.67, 1.69, 1.71, 1.97], "species O": [1.7]}, "height_over_the_clean_face's_outermost_heavy_atom_ang": -0.8, "binding_energy_eV": {"r²SCAN": 108.88, "HSE06": 108.94, "PBEsol": 108.63}, "shifts": [{"from": "the substrate's own line", "eV": {"r²SCAN": 0.07, "HSE06": 0.09, "PBEsol": 0.06}, "initial-state_part_in_r²SCAN_eV": 0.4, "final-state_part_in_r²SCAN_eV": -0.33}], "in_r²SCAN": {"bader_charge_without_and_with_the_hole_e": [3.22, 3.35], "correction_for_the_hole's_images_already_included_eV": 2.28}}, {"line": "O 1s", "atom": "O10", "which_is": "surface O bonded to 2 Si, and to Hf of the species", "atoms_like_it_with_itself": 1, "bond_lengths_ang": {"Si": [1.63, 1.97], "species Hf": [2.38]}, "height_over_the_clean_face's_outermost_heavy_atom_ang": -0.7, "binding_energy_eV": {"r²SCAN": 536.89, "HSE06": 536.86, "PBEsol": 536.98}, "shifts": [{"from": "the substrate's own line", "eV": {"r²SCAN": -1.28, "HSE06": -1.3, "PBEsol": -1.19}, "initial-state_part_in_r²SCAN_eV": -0.44, "final-state_part_in_r²SCAN_eV": -0.84}], "in_r²SCAN": {"bader_charge_without_and_with_the_hole_e": [-1.56, -0.91], "correction_for_the_hole's_images_already_included_eV": 2.29}}], "agreement_of_the_functionals": {"shifts_whose_sign_they_agree_on": 7, "shifts_whose_sign_they_disagree_on": 0, "other_shifts_within_0.1_eV_of_zero_in_one_or_more": 4, "their_mean_span": "0.07 eV, or 15% of the shifts' mean size"}, "clean_face's_top_atoms'_binding_energies_in_r²SCAN_eV": ["O bonded to H and Si, 0.3 Å deep: 538.64", "Si bonded to 4 O, 1.1 Å deep: 109.34", "O bonded to 2 Si, 1.6 Å deep: 537.91"], "structure": {"about": "In Å, with z along the outward normal. The atoms with lines are numbered, and the rest of the species and the slab's nearest atoms follow.", "cell_ang": [[12.048, 0.0, 0.0], [-0.184, 12.041, 0.0], [0.0, 0.0, 24.0]], "atoms": ["Hf1 0.00 0.00 0.00", "O2 2.11 0.79 -0.31", "C3 -2.40 0.46 -0.46", "C4 -0.93 1.39 -1.96", "C5 2.92 1.48 0.67", "C6 0.05 1.94 1.23", "C7 -0.14 2.41 -2.72", "C8 2.20 -2.77 0.84", "Si9 2.87 0.33 -1.76", "O10 1.42 -1.00 -1.62", "C -1.09 0.03 -2.28", "C -1.75 1.65 -0.84", "C -1.98 -0.56 -1.36", "H -0.60 -0.47 -3.10", "H 0.82 2.64 -2.25", "H -0.70 3.35 -2.77", "H 0.05 2.08 -3.74", "H -1.89 2.61 -0.38", "H -3.10 0.36 0.35", "H -2.31 -1.59 -1.35", "C -0.36 -2.31 0.88", "C 0.98 -2.03 1.26", "C 0.93 -0.96 2.17", "C -0.42 -0.60 2.40", "C -1.22 -1.45 1.62", "H -0.67 -3.09 0.21", "H 2.61 -3.31 1.70", "H 2.98 -2.11 0.46", "H 1.97 -3.52 0.08", "H 1.79 -0.51 2.65", "H -0.76 0.17 3.07", "H -2.30 -1.45 1.58", "H 0.75 1.91 2.07", "H 0.34 2.78 0.59", "H -0.93 2.18 1.66", "H 2.74 2.55 0.61", "H 3.97 1.26 0.49", "H 2.63 1.11 1.65", "Si 1.48 -2.38 -2.49", "O 4.06 -0.78 -1.37", "O 2.31 0.46 -3.35", "O 3.81 1.75 -1.87", "O 2.47 3.94 -1.27", "O 0.26 -3.37 -1.96", "H 2.07 4.76 -1.58", "O -1.78 -2.75 -3.57", "O 3.10 -2.74 -2.51", "O -2.77 -0.40 -4.60", "O -2.62 -7.08 -3.10", "O -0.48 -7.29 -5.20", "Si 4.54 -1.89 -2.50", "O 1.15 -2.51 -4.13", "O -3.06 2.29 -4.13", "Si 3.69 3.33 -2.17", "O -4.77 2.95 -0.90", "H -5.09 2.05 -1.04", "Si 2.81 0.19 -4.85", "Si -2.79 -2.04 -4.63", "O 3.36 3.60 -3.75", "Si -1.01 -3.98 -2.82", "O -2.13 -4.80 -1.92", "O -0.53 1.38 -6.79"]}, "run_times": ["the ground state of a slab in VASP, in PBEsol and then r²SCAN and then HSE06, with its answer to a field (131 atoms): 1,277 s on 16 vCPUs (Intel Xeon).", "a core hole of a slab in VASP, in PBEsol and then r²SCAN and then HSE06, 10 runs (131 atoms): 579 to 1,113 s each on 16 vCPUs (AMD EPYC, Intel Xeon)."]}